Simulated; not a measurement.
{"defect": "a dangling bond on Si, backed by three C", "passivant": "OH", "place": "0.9 Å into the 4H-SiC from interface 1, the Si face, (0001), of 4H-SiC under Al₂O₃", "stack": "Al₂O₃ on 4H-SiC(0001)", "series": ["one dangling bond's passivants (at H151, a dangling bond on Si, backed by three C) in a stack of Al₂O₃ on 4H-SiC(0001), by the passivant", "OH on the dangling bonds in a stack of Al₂O₃ on 4H-SiC(0001)"], "model": "The clean cell has 285 atoms and is 11.1 × 11.1 Å in the plane. It repeats 12 Å of 4H-SiC and 12 Å of amorphous Al₂O₃, with no vacuum. The cell is a periodic stack of 12 Å of 4H-SiC(0001), at its own r²SCAN lattice in the plane, and 12 Å of amorphous Al₂O₃, of about 3.1 g/cm³. The channel's two faces have 13 Si–O, 7 C–Al, 6 C–O, 2 C–H and 2 Si–H bonds. The film has just enough oxygen to close every shell. The learned potentials NEP89 and PET-MAD melted the film and cooled it over about 90 ps, with restraints that kept the faces' chosen bonds, the layers and a small dipole, and kept it from crystallising. It was chosen from several such quenches for a clean gap and a weak field in the channel, in r²SCAN. r²SCAN made and undid 12 defects in it, to let it settle, and relaxed its atoms and its period. A real interface has many local structures, and this is only one model. The disorder of so small a cell leaves a built-in field of about 0.9 V/nm in the film, in HSE06, which shifts its levels with depth.", "method": "Plane-wave PAW DFT in our DFT code, with waves that fade out about a cutoff of 510 eV and end at 561, the one k-point (¼, ¼, ¼) and 0.01 eV of Gaussian smearing. The meta-GGA r²SCAN and the screened hybrid HSE06 each relaxed all the atoms, at a fixed lattice. The learned potential PET-MAD, which knows no charge, relaxed 10 starts of the bare defect and 50 with the passivant, and proposed their forms. Rough neutral single points, and then the relaxed states' orbitals, suggested which charges could be stable with the Fermi level between about -1.6 and 3.8 eV on HSE06's scale below. No charge past ±4 was tried, nor past ±2 in a cell that differs from the clean one only by an O atom or an added H. r²SCAN relaxed the likeliest forms, and any that were built by rule, with the charge +1, 0 or −1 when bare and +2, +1 or 0 with the passivant. In each charge that the passivated one held, it also relaxed any new form among the lowest two that another learned potential found from those forms and 32 or more distortions. For the passivated defect that search had two rounds, whose starts and forms are counted together, repeats included. The second had more and other distortions, and handed up to twice as many forms to r²SCAN. HSE06 relaxed the lowest of them, and further starts. Each charge's lowest state was then solved again with a free spin and a search for lower electronic states. A charge counts only if it stays at the defect, and its periodic images are removed by this study's own solution of Komsa and Pasquarello's model for layered dielectrics. The single points are only of the charges that HSE06 holds. So small a cell can't show a shallow level. A layer's band edges are calculated apart, in the same functional on a k-mesh, and lined up by the potential at its inner atoms. They are the bulk material's, and lack a thin layer's confinement, though a monolayer's are those of the lone sheet. A crystal's have r²SCAN's shift from spin–orbit coupling, which nothing else has, and a glass's lie in the tails of its bands. No energy has vibrations or temperature.", "known_errors": "Against 10 measured activation energies of H₂'s reaction with dangling bonds and of the H's loss, with zero-point terms, HSE06 was 0.35 eV off on average (16% of their size). That missed our marks, but beat predicting no change between like cases. The others' mean misses were: HISS 0.36 eV (17%), r²SCAN 0.39 eV (18%). At the Si and Ge of a channel, its barriers counted from H₂ in the gas were on average 0.33 eV too low (21%), and its energies to free an H atom 0.48 eV too high (18%). Some of the measured barriers count from H₂ dissolved in the oxide, which could move that first error by 0.1 eV (6%) either way. Those are all in Si, SiGe, SiC or SiO₂, and no other material's, passivant's or step's energy was checked. r²SCAN's anharmonic X–H stretches were on average 2.6% from 12 measured ones, some of them on free surfaces. That failed our check, as it did no better between like cases than predicting no change. Against 10 measured levels of dangling bonds at Si and SiC under SiO₂, HSE06 was 0.58 eV off on average (28% of the gap). That failed our check, as it did no better between like cases than predicting no change. On Si its +1/0 levels were on average 0.31 eV too low (28%), and its 0/−1 levels 0.13 eV too high (12%). On SiC those of a C adatom over a second-layer C, which may not be the measured centre, were 2.01 eV too high (62%). On the hollow site, which was tried afterwards, its +1/0 level was 0.43 eV too low (13%), and its 0/−1 level 0.92 eV too high (28%). Against 46 measured levels of main-group defects in bulk crystals, placed in the middle of such stacks' channels, HSE06 gave a value for 43, and was 0.13 eV off on average (7% of the gap). That missed our marks, but beat predicting no change between like cases. Against 24 measured levels of transition metals placed likewise, HSE06 was 0.18 eV off on average (13% of the gap). That passed our check. Against 9 measured levels in insulators, which are less surely assigned, HSE06 gave a value for 7, and was 0.54 eV off on average (8% of the insulator's calculated gap), mostly too low. That missed our marks, but beat predicting no change between like cases. Against 36 measured valence offsets at insulators, HSE06 was 0.73 eV off on average (36% of their size), mostly too low. That missed our marks, but beat predicting no change between like cases. HSE06's isotropic hyperfine couplings were a median of 22% from 9 measured ones. That missed our marks, but beat predicting no change between like cases. This stack's HSE06 barrier for holes from 4H-SiC into amorphous Al₂O₃, at its (0001) face, is 0.25 eV (14%) under one laboratory's measurement. This stack's HSE06 barrier for electrons from 4H-SiC into amorphous Al₂O₃, at its (0001) face, is 0.89 eV (57%) under one laboratory's measurement. A 4×4 k-mesh moved r²SCAN's formation energies of seven defects by up to 0.03 eV (about 1%) in a stack on Si that is 12 Å wide, and a Si vacancy's by 0.18 eV (about 5%) in one of 11 Å. The search for forms had one round unless the method says two, and it can miss a lower one, above all in a glass. After one round, a harder search put some charge over 0.1 eV lower in r²SCAN in 18 of 70 random defects, by 0.55 eV on average (19% of those formation energies) and up to 1.3. After two, a third round did so in 8 of 50 others, by 0.47 eV on average (23% of those formation energies) and up to 1.0. A state with fewer than two unpaired electrons had our DFT code's light search for lower electronic states, and its standard one lowered none of 180 such states. In 139 defects, VASP's r²SCAN levels on the same structures differed by 0.02 eV on average (0.8% of the first layer's HSE06 gap). In 73 cases drawn at random, a wider search from another seed found a passivated form over 0.1 eV lower in r²SCAN for 21, by up to 3.44 eV (74% of its binding energy). In 69 cases, VASP's r²SCAN binding energy on the same structures differed by 0.03 eV on average (0.5%).", "notes": ["The stack was built round an H atom at this site, so a larger passivant may have less room than one that was there as the insulator grew.", "In each charge the search preferred forms in which the passivant stays as a cap on that atom. One with other bonds can be lower.", "In HSE06 the passivant isn't only a cap, as it also bonds to other atoms: in charge 0, Al264. Such a charge's energies aren't those of one bond.", "With the passivant: Other charges were tried only in r²SCAN, which gave none that HSE06 took up. This cell can't show a shallow level.", "With the passivant: The defect may have further levels in its own layer's wider gap, since a charge whose orbital lies in the bands of 4H-SiC can't be kept on it here.", "With the passivant: In charge 0 it lies 0.2 Å into the amorphous Al₂O₃ from interface 1, the Si face, (0001), of 4H-SiC under Al₂O₃."], "conventions": "Edges, levels and orbitals count from each functional's own valence edge of 4H-SiC, where that layer comes nearest to the bare defect. A built-in field makes that edge vary with depth, which moves any energy that changes the charge. A binding energy is what it takes to remove the passivant, and a reaction energy is negative where passivation gives energy off. An energy at an edge or at mid-gap has the Fermi level there in 4H-SiC, and each defect in its lowest held charge. Atoms keep their numbers in the clean stack, added ones follow those, and z runs across the layers. Each near atom is at its periodic image nearest the defect, so a bond may cross the cell's edge. An IAO charge is an atom's charge in our DFT code's intrinsic atomic orbitals.", "band_edges_eV": {"HSE06": {"4H-SiC": {"valence": 0.0, "conduction": 3.13}, "amorphous Al₂O₃": {"valence": -1.6, "conduction": 3.84}}, "HISS": {"4H-SiC": {"valence": 0.0, "conduction": 3.67}, "amorphous Al₂O₃": {"valence": -1.91, "conduction": 4.59}}, "TASK": {"4H-SiC": {"valence": 0.0, "conduction": 2.96}, "amorphous Al₂O₃": {"valence": -1.37, "conduction": 4.75}}, "r²SCAN": {"4H-SiC": {"valence": 0.0, "conduction": 2.6}, "amorphous Al₂O₃": {"valence": -1.2, "conduction": 3.17}}, "G₀W₀ from HSE06, in the bulk crystal, on HSE06's scale, with no like correction to the defect's levels": {"known_error": "G₀W₀'s edges aren't shown to be better than the hybrids'. It has no vertex terms or vibrations, its gap of Si is 1.41 eV, or 26% over the 1.12 measured at room temperature, and a start from r²SCAN made seven crystals' gaps 6 to 15% narrower.", "4H-SiC": {"valence": -0.68, "conduction": 3.01}}}, "binding_energy_eV": {"against a free OH radical": {"with both in charge 0": {"HSE06": 4.95, "HISS": 5.09, "r²SCAN": 5.09}, "at the valence edge": {"HSE06": 3.29, "HISS": 3.12, "r²SCAN": 3.94}, "at mid-gap": {"HSE06": 4.86, "HISS": 4.96, "r²SCAN": 5.09}, "at the conduction edge": {"HSE06": 4.34, "HISS": 4.42, "r²SCAN": 4.61}}}, "reaction_energy_at_mid-gap_eV": {"exchanging atoms with O₂ molecules and H₂ molecules": {"HSE06": -4.47, "HISS": -4.73, "r²SCAN": -4.64}, "from H₂O, giving off 1/2 H₂": {"HSE06": -1.86, "HISS": -1.97, "r²SCAN": -2.15}}, "effect on the gap of 4H-SiC": {"bare, it has a deep level in the gap; with the passivant, it is neutral across the gap": ["HSE06", "HISS", "r²SCAN"]}, "lowest_held_charges_as_the_Fermi_level_rises_through_that_gap": {"bare": {"HSE06": ["+1", "0", "−1"], "HISS": ["+1", "0", "−1"], "TASK": ["+1", "0", "−1"], "r²SCAN": ["+1", "0", "−1"]}, "passivated": {"HSE06": ["0"], "HISS": ["0"], "r²SCAN": ["0"]}}, "charge_transition_levels_eV": {"bare": {"+1/0": {"HSE06": 1.66, "HISS": 1.97, "TASK": 1.33, "r²SCAN": 1.14}, "0/−1": {"HSE06": 2.52, "HISS": 3.01, "TASK": 2.25, "r²SCAN": 2.12}}, "passivated": "No deep level was found."}, "agreement_of_the_functionals": {"spread_of_the_binding_energy_at_mid-gap": "0.23 eV, or 5% of HSE06's binding energy", "all_give_the_reaction_with_the_elements_one_sign": true, "all_give_one_effect_on_the_gap": true}, "bare_at_mid-gap_in_HSE06": [{"charge": "+1", "net_spin_moment_mu_B": 0, "atoms": [{"atom": "Si136", "bonds_angstrom": {"C133": 1.804, "C121": 1.808, "C122": 1.813}, "bond_angles_degrees": [118.8, 119.0, 119.8], "iao_charge": 1.21, "iao_charge_in_the_clean_stack": 0.94}], "largest_move_of_a_host_atom_angstrom": {"within 5 Å": 0.39, "beyond": 0.1}, "localised_orbitals": [{"eV": 2.63, "spin": "both", "filling": 0.0, "share_on_the_near_atoms": 0.69, "largest_shares": {"Si136": 0.38}}], "included_correction_for_periodic_images_eV": 0.11}], "passivated_in_HSE06": [{"charge": "0", "net_spin_moment_mu_B": 0, "atoms": [{"atom": "O286", "bonds_angstrom": {"H287": 0.979, "Si136": 1.652, "Al264": 2.202}, "bond_angles_degrees": [91.6, 107.4, 130.2], "iao_charge": -0.76}, {"atom": "H287", "bonds_angstrom": {"O286": 0.979}, "iao_charge": 0.39}, {"atom": "Si136", "bonds_angstrom": {"O286": 1.652, "C121": 1.85, "C133": 1.862, "C122": 1.873}, "bond_angles_degrees": [102.2, 104.6, 109.7, 112.7, 113.1, 113.6], "iao_charge": 1.28, "iao_charge_in_the_clean_stack": 0.94}], "new_bonds_angstrom": {"Si136–O286": 1.65, "Al264–O286": 2.2, "O286–H287": 0.98}, "largest_move_of_a_host_atom_angstrom": {"within 5 Å": 0.26, "beyond": 0.08}, "included_correction_for_periodic_images_eV": 0.0, "near_atoms_angstrom": {"O286": [-0.02, -0.31, 0.46], "H287": [-0.14, 0.63, 0.73], "Si136": [0.16, -0.32, -1.19], "C133": [-1.12, 0.92, -1.74], "C122": [1.9, 0.2, -1.63], "Al264": [-1.72, -0.95, 1.7], "O163": [-0.76, 2.45, 0.52], "C121": [-0.23, -2.06, -1.68], "O213": [-1.14, 0.66, 2.36], "Si148": [-0.68, 2.63, -1.07], "O160": [-2.9, 0.39, 0.57], "O165": [-1.87, -2.45, 0.56], "O153": [2.5, 1.95, 0.64], "O191": [-0.5, -2.04, 2.48], "Al200": [0.41, 0.74, 3.18], "Si150": [-1.95, -2.52, -1.07], "Al201": [-2.06, 2.12, 1.69], "Si118": [-1.1, 0.93, -3.59], "Si107": [1.91, 0.2, -3.54], "Si106": [-0.23, -2.05, -3.56], "C91": [0.2, -0.31, -4.17]}}], "hydrogen's_vibrations_in_r²SCAN": {"charge": "0", "stretches_with_only_that_bond's_atoms_moving_per_cm": [{"bond": "O286–H287", "length_angstrom": 0.982, "with_H": {"harmonic": 3392, "anharmonic_fundamental": 3124}, "with_D": {"harmonic": 2469, "anharmonic_fundamental": 2328}}]}, "higher_forms_with_the_passivant": {"charge 0": {"r²SCAN": [{"eV_higher": 0.05, "net_spin_moment_mu_B": 0, "new_bonds_angstrom": {"Si136–O286": 1.64, "Al264–O286": 2.26, "O286–H287": 0.98}}]}}, "charges_tried_and_not_held_with_the_passivant": {"r²SCAN": {"+2": "a hole lay in the stack's own filled states, wholly or in part", "+1": "a hole lay in the stack's own filled states, wholly or in part"}}, "run_times": ["r²SCAN relaxation in our DFT code, 10 runs (284 to 286 atoms): 49 to 216 s each on 16 vCPUs (AMD EPYC, Intel Xeon).", "search of the defect's forms with the learned potential PET-MAD, 3 runs (284 to 286 atoms): 246 to 440 s each on 16 vCPUs (AMD EPYC, Intel Xeon).", "r²SCAN single point with a search for lower states in our DFT code, 5 runs (284 to 286 atoms): 80 to 188 s each on 16 vCPUs (AMD EPYC, Intel Xeon).", "r²SCAN rough single points on the proposed forms in our DFT code, 3 runs (284 to 286 atoms): 41 to 96 s each on 16 vCPUs (AMD EPYC, Intel Xeon).", "HSE06 relaxation in our DFT code, 4 runs (284 to 285 atoms): 221 to 498 s each on 16 vCPUs (AMD EPYC, Intel Xeon).", "HSE06 single point with a search for lower states in our DFT code, 4 runs (284 to 285 atoms): 27 to 33 s each on one H200.", "HISS single point with a search for lower states in our DFT code, 4 runs (284 to 285 atoms): 42 to 75 s each on one H200.", "TASK single point with a search for lower states in our DFT code, 4 runs (284 to 285 atoms): 85 to 163 s each on 16 vCPUs (AMD EPYC, Intel Xeon).", "relaxations with a learned potential, and not DFT, 2 runs (286 atoms): 6 to 15 s each on one shared H100.", "HSE06 relaxation in our DFT code (286 atoms): 16 s on one H100.", "HSE06 single point with a search for lower states in our DFT code (286 atoms): 29 s on one H100.", "HISS single point with a search for lower states in our DFT code (286 atoms): 55 s on one H100.", "r²SCAN displacements of hydrogen in our DFT code (286 atoms): 241 s on 16 vCPUs (AMD EPYC)."]}